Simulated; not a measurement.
{"formula": "Zn3B7O13Cl", "space_group": "R3c", "property": "band gap under pressure", "method": {"name": "r²SCAN, from cells of slightly less and more volume with the shape and atoms relaxed, at 0 K", "program": "dft", "known_error": "In our tests of r²SCAN on nine mostly stiff crystals without moments, the gap's dE/d ln V was on average 1.0 eV from the measured one and its dE/dP 7 meV per GPa, though a soft crystal's error per GPa can be many times that."}, "notes": ["The remaining notes are on the crystal's structure and ground state.", "The gap in r²SCAN is typically 20 to 30% too narrow, by our tests."], "values": {"gap_slope_with_pressure_meV_per_GPa": 62.9, "gap_slope_with_log_volume_eV": -9.48, "least_direct_gap_slope_with_log_volume_eV": -9.48, "hydrostatic_bulk_modulus_GPa": 151}, "structure": {"cell": {"a": 8.532, "c": 20.976}, "sites": [["Zn", "18b", 0.041, 0.5198, 0], ["B", "6a", 0, 0, 0.1094], ["B", "18b", 0.0042, 0.5017, 0.2564], ["B", "18b", 0.102, 0.2043, 0.4781], ["O", "6a", 0, 0, 0.4955], ["O", "18b", -0.0005, 0.16, 0.612], ["O", "18b", 0.023, 0.2213, 0.9187], ["O", "18b", 0.0261, 0.4373, 0.6947], ["O", "18b", 0.0704, 0.3755, 0.1371], ["Cl", "6a", 0, 0, 0.2747]], "relaxed_in": "r²SCAN", "starting_structure": "a calculated one from the Materials Project"}, "ground_state": {"method": "r²SCAN", "program": "dft", "energy_above_hull_meV_per_atom": 0, "band_gap_eV": 5.47, "magnetic_order": "none"}, "notes_on_the_results": {"notes": ["With 2% less and more volume (steps of 0.02 in ln V), and the shape and atoms relaxed, the pressure changes by +3.12 and −2.90 GPa, which is a bulk modulus of 151 GPa. Each 1% of volume changes a by 0.30% and c by 0.40%.", "The r²SCAN gap changes by +188 meV when squeezed and by −191 meV when stretched, so dE/d ln V is −9.48 eV and dE/dP is 62.9 meV per GPa.", "The gap stays direct, so the least direct gap has nearly the same slope."]}, "run_times": {"this_property": ["r²SCAN relaxation in a fixed cell, 5 runs (48 atoms, 108 k-points): from 23 s (2 steps) to 56 s (6 steps) on 16 vCPUs (AMD EPYC), summing to 3.0 min.", "r²SCAN single point with band energies, 3 runs (48 atoms, 3×3×3 k-mesh, bands at 24 k-points): 16 s each on 16 vCPUs (AMD EPYC), summing to 48 s.", "Together these used 61 vCPU-minutes."]}}